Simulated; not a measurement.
{"formula": "Cu2HfTe2S", "space_group": "C2/m", "property": "refractive index and optical absorption", "method": {"name": "r²SCAN by independent particles, moved to HSE06's gap, without excitons, local fields, phonons or spin–orbit coupling", "program": "dft", "known_error": "In our tests on 54 crystals with direct gaps over 1.2 eV, it missed the refractive index measured below the gap by 3% on average, while Abbe numbers were about a quarter too high, and absorption near the edge was often only half the measured."}, "notes": ["If p, d or f levels of Te form a band edge, spin–orbit coupling mixes them, which can shrink the spread between polarisations.", "The onsets share the error of HSE06's gap. In our tests on nine compounds of Cu with an early transition metal, HSE06 was usually too wide, by 0.3 eV on average, and in two such oxides of Ag it was within 0.25.", "Coordinates of k are in the reciprocal axes of the conventional cell.", "The remaining notes are on the crystal's structure and ground state.", "r²SCAN puts Cu's and Ag's filled d levels too high, so such a compound's gap is typically 0.6 to 1.1 eV too narrow, and can close."], "caution": "Some of these results are doubtful; see the notes after them.", "structure": {"cell": {"a": 20.422, "b": 3.977, "c": 7.238, "beta": 103.85}, "sites": [["Cu", "4i", 0.0536, 0, 0.1445], ["Cu", "4i", 0.2872, 0, 0.5806], ["Hf", "4i", 0.3565, 0, 0.9692], ["Te", "4i", 0.0689, 0, 0.7899], ["Te", "4i", 0.2511, 0, 0.2164], ["S", "4i", 0.403, 0, 0.6972]], "relaxed_in": "r²SCAN", "starting_structure": "a calculated one from the Open Quantum Materials Database"}, "values": {"refractive_index_at_long_wavelengths": 3.46, "electronic_permittivity": 12.1, "refractive_index_at_589_nm": 3.31, "refractive_index_at_589_nm_by_polarisation": {"along b": 2.89, "at 40° from a": 3.33, "at 26° from c": 3.71}, "birefringence_at_long_wavelengths": 0.842, "birefringence_at_589_nm": 0.821, "abbe_number": null, "onset_of_direct_absorption_at_1_per_μm_eV": 0.75, "onset_above_band_gap_eV": 0.35, "onset_of_direct_absorption_at_10_per_μm_eV": 1.62, "direct_absorption_at_589_nm_per_μm": 13, "efficiency_of_an_ideal_solar_cell_0.5_μm_thick_by_direct_absorption_percent": 8.1}, "ground_state": {"method": "r²SCAN", "program": "dft", "energy_above_hull_meV_per_atom": 53, "magnetic_order": "none"}, "notes_on_the_results": {"notes": ["Every transition is moved up by 0.38 eV, which makes the least direct gap 0.75 eV, as in HSE06. The band gap in HSE06 is 0.40 eV, and without phonons nothing is absorbed between the two.", "The transition across r²SCAN's least direct gap, at a point near k = (0.62, 0, −0.03), is allowed: its Kane energy 2|p|²/m is 1.80 eV, as a mean over polarisations.", "Some polarisation reaches 1 per μm at 0.75 eV, and at 1.41 eV all of them do, a spread of 0.65 eV. The first polarisation lies along b and the last at 23° from c, 90° apart.", "Up to 8 eV, the mean ε₂, smoothed by 0.1 eV, has peaks of 6.5 at 0.9 eV, 11 at 3.4 eV and 8.3 at 5.5 eV.", "Light of 589 nm lies above the direct gap, so the index there is the real part of a complex one, which we haven't tested and which can change fast with the wavelength. The mean index rises by 0.1786 from 656 to 486 nm, for an Abbe number of 13.0, which doesn't count, since the crystal absorbs at or near those wavelengths.", "The mean indices, the absorption, its onsets and the efficiency are from n and k averaged over the three principal polarisations, whose permittivities are the eigenvalues of the complex tensor. The electronic permittivity is the mean of those eigenvalues in the static limit, and so needn't be the mean index squared. At 589 nm the three polarisations have indices of 2.89, 3.35 and 3.69, and coefficients 4πk/λ of 14, 17 and 7.4 per μm. The principal polarisations aren't all linear here, so their indices differ from those of linear ones, which give the birefringence. The onsets that are given for single polarisations are for linear ones, which needn't be these. Where the polarisations differ much, a real film or powder can be far from their mean, depending on its grains' size and orientation.", "Sunlight (AM1.5G) offers 66.9 mA/cm² above the band gap of 0.40 eV, of which a film 500 nm thick on a mirror, with no reflection at its front, absorbs 57.3 by direct transitions. With only the radiative loss of a perfect absorber with that gap, a film's efficiency would be 8.1%.", "Spin–orbit coupling, which is left out, narrows the least direct gap by 0.08 eV, and may move the onsets by as much."]}, "run_times": {"this_property": ["HSE06 single point with band energies, 3 runs (12 atoms, 80 k-points): from 51 s (bands at 4 k-points) to 59 s (bands at 10 k-points) on 16 vCPUs (AMD EPYC), summing to 2.7 min.", "HSE06 single point (12 atoms, 80 k-points): 39 s on 16 vCPUs (AMD EPYC).", "r²SCAN single point with independent-particle optics (12 atoms, 225 k-points, 165 bands, k·p interpolation between the k-points): 53 s on 16 vCPUs (AMD EPYC).", "r²SCAN single point with independent-particle optics (12 atoms, 225 k-points, 1 k-point for the optics, 26 empty bands): 27 s on 16 vCPUs (AMD EPYC).", "Together these used 75 vCPU-minutes."]}}